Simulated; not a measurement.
{"reaction": "W(O)HF3 → WOF2 + HF", "what": "Reductive elimination of H–F from trifluorohydridooxotungsten, in the gas", "about": "Each species is calculated as one uncharged molecule in vacuum, in its lowest form found, whatever its form in a real solid, liquid or vapour. Molecules are chosen to fill series, and some have never been made.", "series": ["Reductive elimination of H–X from W(O)HX3, in the gas"], "method": {"program": "The DFT code, in Gaussian basis sets, with all electrons and scalar relativity (X2C).", "structures": "Shapes, conformers and spins were searched with the learned potential OrbMol-v2. The lowest few of each spin were then relaxed in PBE0-D3(BJ), which also gave the harmonic vibrations. That used x2c-TZVPPall on C and H, and the energies' basis on other atoms.", "energies": "Single points on those structures, each with a search for lower electronic states, in x2c-TZVPPall (quadruple zeta from K on) with added diffuse functions, and with no counterpoise correction. Open shells are unrestricted, and so is a singlet where that lowers it. Each species has the spin that is lowest in ωB97M-V, which is the main method. ωB97M(2) is a double hybrid. Its second-order term can fail badly for a partly filled d shell, above all in the first row.", "CCSD(T)": "On restricted Hartree–Fock orbitals, in x2c-TZVPPall, plus MP2's change on going to x2c-QZVPPall with added diffuse functions. Hf to Hg instead have cc-pwCVTZ-PP and cc-pwCVQZ-PP, with core potentials. The valence is correlated, with any shells just under it, and the rest is frozen. It isn't extrapolated to a complete basis.", "thermal_terms": "An ideal gas at 1 bar, of rigid rotors with PBE0-D3(BJ)'s unscaled harmonic vibrations. The entropy of modes under about 100 cm⁻¹ is damped by Grimme's formula. Only one conformer counts, so entropies and free energies of floppy molecules are rough. All the methods share these terms, and the spin–orbit shift.", "charges_and_bond_orders": "Intrinsic charges and spin populations come from the DFT code's own form of intrinsic atomic orbitals, and bond orders are Wiberg–Mayer indices in similar orbitals.", "spin_orbit_coupling": "Its shift is that of self-consistent two-component PBE0, in a triple-zeta basis with spin–orbit core potentials on heavy atoms. A light degenerate radical has its first-order lowering instead, and a free F, Cl or Br atom has its hydride's shift plus that lowering (an atom's from the DFT code's built-in PBE atom)."}, "check_against_measurements": "This reaction counts as unchecked, as the check had too few cases like it. On 16 measured enthalpies of reductive elimination (of H2, CH4, SiH4 or a halogen, mostly from groups 13 and 14), ωB97M-V is off by a mean of 11 kJ/mol (3.7%), and passes the marks that were set beforehand.", "check_of_the_search": "Of 139 random reactions that were searched again, with 2.5 times the effort and other random starts, 0 of 263 species and 2 of 32 saddles came out over 4 kJ/mol lower. The largest fall in a barrier was 41 kJ/mol (13%). The reaction enthalpies moved by a mean of 0.1 kJ/mol (0.04%). That leaves out 1 whose repeat hadn't ended.", "products_less_reactants": {"enthalpy_at_298_K_kJ_per_mol": {"ωB97M-V": 181.9, "PBE0-D3(BJ)": 196.8, "r²SCAN-D4": 224.3, "ωB97M(2)": 186.5, "CCSD(T)": 178.1}, "agreement": "The 5 values agree on its sign. They span 46 kJ/mol, or 25% of ωB97M-V's.", "its_parts_kJ_per_mol": {"ωB97M-V electronic energy": 187.2, "spin–orbit shift": -6.2, "PBE0-D3(BJ) zero-point energy": -5.0, "heating to 298 K": 5.8}, "PBE0-D3(BJ)_entropy_at_298_K_J_per_mol_K": 148, "ωB97M-V_Gibbs_energy_at_1_bar_kJ_per_mol": {"298 K": 138, "500 K": 108, "700 K": 78}, "D3(BJ)_dispersion's_part_of_PBE0's_value_kJ_per_mol": 3.7}, "barrier": {"path": "One step, in the reactant's spin, in which a hydrogen moves from the centre to the ligand, which leaves. No other mechanism was searched, and one may be faster.", "search": "It's the lowest found in 16 tries with the learned potential OrbMol-v2, refined in PBE0-D3(BJ). It was followed downhill to both sides in PBE0-D3(BJ) too.", "check_against_measurements": "This reaction counts as unchecked, as the check had too few cases like it. A check on 9 measured activation energies (of β-hydride elimination from alkyls of B, Al and Ga, and of the decay of SiH4, Si2H6 and GeH4) missed its marks, as only 5 gave a saddle in PBE0. With ωB97M-V added for such saddles, 9 of the same cases give one, and ωB97M-V is off by a mean of 10 kJ/mol (6.3%), and most on Si2H6, whose saddle lies under its products. Its changes between like molecules are 83% off, and too few are clear for a verdict.", "from_the_separate_reactants_to_the_saddle_without_tunnelling": {"enthalpy_at_298_K_kJ_per_mol": {"ωB97M-V": 214.3, "PBE0-D3(BJ)": 218.0, "r²SCAN-D4": 229.1, "ωB97M(2)": 217.5, "CCSD(T)": 216.3}, "agreement": "The 5 values agree on its sign. They span 15 kJ/mol, or 7% of ωB97M-V's.", "its_parts_kJ_per_mol": {"ωB97M-V electronic energy": 223.3, "spin–orbit shift": -2.5, "PBE0-D3(BJ) zero-point energy": -7.0, "heating to 298 K": 0.5}, "PBE0-D3(BJ)_entropy_at_298_K_J_per_mol_K": 12, "ωB97M-V_Gibbs_energy_at_1_bar_kJ_per_mol": {"298 K": 211, "500 K": 209, "700 K": 207}, "D3(BJ)_dispersion's_part_of_PBE0's_value_kJ_per_mol": 0.2}, "saddle_in_PBE0-D3(BJ)": {"imaginary_wavenumber_cm⁻¹": 615, "breaking": [{"bond": "W–H", "length_Å": 1.913, "order": 0.42}, {"bond": "W–F", "length_Å": 2.179, "order": 0.41}], "forming": [{"bond": "F–H", "length_Å": 1.076, "order": 0.42}], "moving_hydrogen's_intrinsic_charge_e": 0.31, "centre's_intrinsic_charge_e": 1.59, "atoms_Å": "W 0.000 0.000 0.000; O 0.681 1.236 -0.888; H 1.338 0.081 1.365; F -1.530 0.277 1.013; F -0.139 -1.507 -1.018; F 0.748 0.822 1.874"}}, "rates": {"method": "Transition-state theory for this one path, with no tunnelling or recrossing. It's capped where the step or its reverse would outrun the collisions of hard spheres 5 Å across. It's the forward rate alone, in the high-pressure limit, so a small molecule at a reactor's pressure can be far slower, and a surface far faster. The rates aren't checked against measurements, and an error of 10 kJ/mol changes one 8-fold at 300 °C. The methods share their entropies, whose error can be tenfold too, and isn't in the spread.", "200 °C": {"log10_of_the_rate_per_s": {"ωB97M-V": -10.1, "PBE0-D3(BJ)": -10.5, "r²SCAN-D4": -11.7, "ωB97M(2)": -10.4, "CCSD(T)": -10.3}, "spread_across_methods_in_powers_of_ten": 1.6, "in_ωB97M-V": {"set_by": "the saddle", "ΔH_kJ_per_mol": 214, "log10_of_the_prefactor_of_exp(−ΔH/RT)_per_s": 13.5}}, "300 °C": {"log10_of_the_rate_per_s": {"ωB97M-V": -5.9, "PBE0-D3(BJ)": -6.2, "r²SCAN-D4": -7.2, "ωB97M(2)": -6.2, "CCSD(T)": -6.1}, "spread_across_methods_in_powers_of_ten": 1.3, "in_ωB97M-V": {"set_by": "the saddle", "ΔH_kJ_per_mol": 214, "log10_of_the_prefactor_of_exp(−ΔH/RT)_per_s": 13.6}}, "400 °C": {"log10_of_the_rate_per_s": {"ωB97M-V": -2.9, "PBE0-D3(BJ)": -3.2, "r²SCAN-D4": -4.1, "ωB97M(2)": -3.2, "CCSD(T)": -3.1}, "spread_across_methods_in_powers_of_ten": 1.1, "in_ωB97M-V": {"set_by": "the saddle", "ΔH_kJ_per_mol": 213, "log10_of_the_prefactor_of_exp(−ΔH/RT)_per_s": 13.6}}}, "species": [{"species": "W(O)HF3", "name": "trifluorohydridooxotungsten", "formula": "HF3OW", "spin": "singlet", "starts_relaxed": {"by the learned potential": 16, "by DFT, until clearly higher": 3}, "in_PBE0-D3(BJ)": {"bonds_to_the_centre": [{"ligand": "O", "count": 1, "distances_Å": {"W–O": 1.669}, "bond_order": 1.93, "relaxed_force_constant_N_per_m": 1018, "ligand's_intrinsic_charge_e": -0.5}, {"ligand": "H", "count": 1, "distances_Å": {"W–H": 1.705}, "bond_order": 0.79, "relaxed_force_constant_N_per_m": 243, "ligand's_intrinsic_charge_e": -0.19}, {"ligand": "F", "count": 1, "distances_Å": {"W–F": 1.856}, "bond_order": 0.71, "relaxed_force_constant_N_per_m": 454, "ligand's_intrinsic_charge_e": -0.48}, {"ligand": "F", "count": 2, "distances_Å": {"W–F": 1.84}, "bond_order": 0.81, "relaxed_force_constant_N_per_m": 494, "ligand's_intrinsic_charge_e": -0.44}], "angles_degrees": {"F–W–F": [89, 152], "F–W–H": [81, 135], "F–W–O": [102, 120], "H–W–O": [106]}, "centre's_charge_e": {"intrinsic": 2.05, "Bader": 3.01}, "dipole_moment_D": 0.58, "highest_filled_level_eV": -10.2, "orbital_gap_eV": 6.39, "zero_point_energy_kJ_per_mol": 48.0, "entropy_at_298_K_J_per_mol_K": 335, "strongest_harmonic_infrared_bands_[cm⁻¹,km/mol]": [[619, 51], [698, 252], [749, 76], [1100, 122], [2057, 83]], "atoms_Å": "W 0.000 0.000 0.000; O 0.451 1.028 -1.236; H 1.431 -0.785 0.491; F -1.776 -0.075 0.535; F -0.216 -1.600 -0.882; F 0.390 0.995 1.498"}}, {"species": "WOF2", "name": "difluorooxotungsten", "formula": "F2OW", "spin": "singlet", "⟨S²⟩_in_ωB97M-V": 0.052, "spins_tried": ["singlet", "triplet"], "electronic_energies_of_other_low_spins_over_this_one_kJ_per_mol": {"triplet": {"ωB97M-V": 24.2, "PBE0-D3(BJ)": 10.1, "r²SCAN-D4": 18.2, "ωB97M(2)": 30.6}}, "starts_relaxed": {"by the learned potential": 34, "by DFT, until clearly higher": 10}, "in_PBE0-D3(BJ)": {"bonds_to_the_centre": [{"ligand": "O", "count": 1, "distances_Å": {"W–O": 1.666}, "bond_order": 2.08, "relaxed_force_constant_N_per_m": 1013, "ligand's_intrinsic_charge_e": -0.51}, {"ligand": "F", "count": 2, "distances_Å": {"W–F": 1.832}, "bond_order": 0.82, "relaxed_force_constant_N_per_m": 484, "ligand's_intrinsic_charge_e": -0.46}], "angles_degrees": {"F–W–F": [131], "F–W–O": [115]}, "centre's_charge_e": {"intrinsic": 1.43, "Bader": 2.17}, "centre's_intrinsic_spin_population": 0.0, "dipole_moment_D": 1.37, "highest_filled_level_eV": -7.03, "orbital_gap_eV": 3.88, "zero_point_energy_kJ_per_mol": 18.3, "entropy_at_298_K_J_per_mol_K": 310, "strongest_harmonic_infrared_bands_[cm⁻¹,km/mol]": [[166, 4], [259, 5], [671, 44], [725, 155], [1097, 123]], "atoms_Å": "W 0.000 0.000 0.000; O 0.786 -0.975 -1.098; F 0.119 1.795 -0.348; F -0.841 -0.899 1.357"}}, {"species": "HF", "name": "hydrogen fluoride", "formula": "HF", "smiles": "F", "spin": "singlet"}], "run_times": ["search over shapes, conformers and spins, with the learned potential OrbMol-v2, 3 runs (2 to 6 atoms): 10 to 19 s each on 4 vCPUs (AMD EPYC).", "PBE0-D3(BJ) relaxations and vibrations, in the DFT code, 3 runs (2 to 6 atoms): 4 to 941 s each on 4 vCPUs (AMD EPYC).", "single points in four functionals, with PBE0's charges and bond orders, in the DFT code, 5 runs (2 to 6 atoms): 9 to 101 s each on 4 vCPUs (AMD EPYC).", "PBE0 single points without and with spin–orbit coupling, in the DFT code, 4 runs (2 to 6 atoms): 3 to 23 s each on 4 vCPUs (AMD EPYC).", "CCSD(T) in a triple-zeta basis, and MP2 in a quadruple-zeta one, in the DFT code, 3 runs (4 to 6 atoms): 20 to 45 s each on 8 vCPUs (AMD EPYC).", "CCSD(T) in a triple-zeta basis, and MP2 in a quadruple-zeta one, in the DFT code (2 atoms): 3 s on 4 vCPUs (AMD EPYC).", "search for the saddle point, with the learned potential OrbMol-v2 (6 atoms): 56 s on 4 vCPUs (AMD EPYC).", "PBE0-D3(BJ) saddle search and vibrations, in the DFT code (6 atoms): 407 s on 4 vCPUs (AMD EPYC)."]}